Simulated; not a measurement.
{"formula": "Pd2Cu2As", "space_group": "C2/c", "property": "electric field gradients and quadrupole couplings", "method": {"name": "r²SCAN", "program": "dft", "known_error": "In our tests on 74 crystals, 83 quadrupole couplings of various elements lay typically 10% from the measured ones, and within 25% four times in five, though small ones can be far off."}, "notes": ["The gradients are for atoms at rest. Vzz is the tensor's principal value of largest size. A coupling is the size of eQVzz/h, for the isotope's tabulated quadrupole moment Q (Stone, IAEA, INDC(NDS)-0833, 2021)."], "caution": "Some of these results are doubtful; see the notes after them.", "structure": {"cell": {"a": 8.914, "b": 5.076, "c": 6.609, "beta": 111.87}, "sites": [["Pd", "8f", 0.1648, 0.1078, 0.1438], ["Cu", "8f", 0.1123, 0.3722, 0.4598], ["As", "4e", 0, 0.7664, 0.25]], "relaxed_in": "r²SCAN", "starting_structure": "a calculated one from the Alexandria database"}, "values": {"sites": {"Pd": {"Vzz_1e21_V_per_m2": null}, "Cu": {"Vzz_1e21_V_per_m2": 1.91, "asymmetry": 0.72, "Vzz_axis": "at 30° to its shortest bond (to As)", "isotope": "63Cu", "quadrupole_coupling_size_MHz": 10.2, "highest_NQR_line_MHz": 5.51}, "As": {"Vzz_1e21_V_per_m2": 5.66, "asymmetry": 0.49, "isotope": "75As", "quadrupole_coupling_size_MHz": 42.5, "highest_NQR_line_MHz": 22.1}}}, "ground_state": {"method": "r²SCAN", "program": "dft", "energy_above_hull_meV_per_atom": 50, "magnetic_order": "none"}, "notes_on_the_results": {"notes": ["In 10²¹ V/m², Vzz comes out as −5.18 (asymmetry 0.84) at Pd. That isn't given as a value, since it's what is left of large parts that cancel, on which our codes have disagreed.", "By Löwdin's projections, Cu's d orbitals hold 9.77 electrons, and dxy + dx²−y² − (dxz + dyz)/2 − dz² is +0.05, with z along the axis of Vzz. These counts move charge from anions to cations, so they compare only between sites with like neighbours, and to about 0.03 electron. A positive imbalance makes Vzz more positive, but uneven p orbitals, which aren't counted, often outweigh it.", "At As, a coarser mesh of k-points may change the gradient by up to a quarter, or by 0.04 × 10²¹ V/m² where it is small.", "Where the asymmetry is near 1, Vzz's sign and axis say little."]}, "run_times": {"this_property": ["r²SCAN single point with electric field gradients, 2 runs (10 atoms): 26 s (1,470 k-points) and 53 s (2,816 k-points) on 16 vCPUs (Intel Xeon).", "r²SCAN single point (10 atoms, 700 k-points): 20 s on 16 vCPUs (AMD EPYC).", "Together these used 26 vCPU-minutes."]}}